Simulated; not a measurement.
{"defect": "interstitial O", "place": "0.7 Å into the Si from interface 1, the upper (001) face of Si under HfO₂", "stack": "HfO₂ on Si(001)", "series": ["interstitial O in a stack of HfO₂ on Si(001), by its depth at interface 1, the upper (001) face of Si under HfO₂"], "model": "The clean cell has 237 atoms and is 10.9 × 10.9 Å in the plane. It repeats 17 Å of Si and 14 Å of amorphous HfO₂, with no vacuum. The cell is a periodic stack of 17 Å of Si(001), at its own r²SCAN lattice in the plane, and 14 Å of amorphous HfO₂, of about 10.0 g/cm³. The channel's two faces have 24 Si–O and 4 Si–H bonds, and 2 Si–Si between their own atoms. The film has just enough oxygen to close every shell. The learned potentials NEP89 and PET-MAD melted the film and cooled it over about 160 ps, with restraints that kept the faces' chosen bonds, the layers and a small dipole, and kept it from crystallising. It was chosen from several such quenches for a clean gap and a weak field in the channel, in r²SCAN. r²SCAN made and undid 24 defects in it, to let it settle, and relaxed its atoms and its period. A real interface has many local structures, and this is only one model.", "method": "Plane-wave PAW DFT in our DFT code, with waves that fade out about a cutoff of 510 eV and end at 561, the one k-point (¼, ¼, ¼) and 0.01 eV of Gaussian smearing. The meta-GGA r²SCAN and the screened hybrid HSE06 each relaxed all the atoms, at a fixed lattice. The learned potential PET-MAD, which knows no charge, relaxed 76 starts near this site and proposed 19 forms. Rough neutral single points, and then the relaxed states' orbitals, suggested which charges could be stable with the Fermi level between about -1.6 and 2.7 eV on HSE06's scale below. No charge past ±4 was tried, nor past ±2 in a cell that differs from the clean one only by an O atom or an added H. r²SCAN relaxed the likeliest forms, and some that were built by rule, with the charge +1, 0, −1 or −2. In each charge that it held, it also relaxed any new form among the lowest two that another learned potential found from those forms and 32 or more distortions. That search had two rounds, whose starts and forms are counted together, repeats included. The second had more and other distortions, and handed up to twice as many forms to r²SCAN. HSE06 relaxed the lowest of them and further starts, with the charge +1, 0, −1 or −2. Each charge's lowest state was then solved again, in every functional, with a free spin and a search for lower electronic states. A charge counts only if it stays at the defect. Its periodic images are removed by this study's own solution of Komsa and Pasquarello's model, with a Gaussian charge and a fitted dipole between layers of calculated permittivity, lined up at the far atoms. As a check, HSE06 relaxed each state again in a cell of twice the area, without that search. A layer's band edges are calculated apart, in the same functional on a k-mesh, and lined up by the potential at its inner atoms. They are the bulk material's, and lack a thin layer's confinement, though a monolayer's are those of the lone sheet. A crystal's have r²SCAN's shift from spin–orbit coupling, which nothing else has, and a glass's lie in the tails of its bands. No energy has vibrations or temperature.", "known_errors": "Against 10 measured levels of dangling bonds at Si and SiC under SiO₂, HSE06 was 0.58 eV off on average (28% of the gap). That failed our check, as it did no better between like cases than predicting no change. On Si its +1/0 levels were on average 0.31 eV too low (28%), and its 0/−1 levels 0.13 eV too high (12%). On SiC those of a C adatom over a second-layer C, which may not be the measured centre, were 2.01 eV too high (62%). Against 46 measured levels of main-group defects in bulk crystals, placed in the middle of such stacks' channels, HSE06 gave a value for 43, and was 0.13 eV off on average (7% of the gap). That missed our marks, but beat predicting no change between like cases. Against 24 measured levels of transition metals placed likewise, HSE06 was 0.18 eV off on average (13% of the gap). That passed our check. Against 9 measured levels in insulators, which are less surely assigned, HSE06 gave a value for 7, and was 0.54 eV off on average (8% of the insulator's calculated gap), mostly too low. That missed our marks, but beat predicting no change between like cases. Against 36 measured valence offsets at insulators, HSE06 was 0.73 eV off on average (36% of their size), mostly too low. That missed our marks, but beat predicting no change between like cases. HSE06's isotropic hyperfine couplings were a median of 22% from 9 measured ones. That missed our marks, but beat predicting no change between like cases. This stack's HSE06 barrier for holes from Si into amorphous HfO₂, as a mean over its interfaces, is 0.20 eV (8%) under the median of 6 laboratories' measurements, which span 0.6 eV. This stack's HSE06 barrier for electrons from the valence edge of Si into amorphous HfO₂, as a mean over its interfaces, is 0.07 eV (2%) under one laboratory's measurement. A 4×4 k-mesh moved r²SCAN's formation energies of seven defects by up to 0.03 eV (about 1%) in a stack on Si that is 12 Å wide, and a Si vacancy's by 0.18 eV (about 5%) in one of 11 Å. The search for forms had one round unless the method says two, and it can miss a lower one, above all in a glass. After one round, a harder search put some charge over 0.1 eV lower in r²SCAN in 18 of 70 random defects, by 0.55 eV on average (19% of those formation energies) and up to 1.3. After two, a third round did so in 8 of 50 others, by 0.47 eV on average (23% of those formation energies) and up to 1.0. A state with fewer than two unpaired electrons had our DFT code's light search for lower electronic states, and its standard one lowered none of 180 such states. In 139 defects, VASP's r²SCAN levels on the same structures differed by 0.02 eV on average (0.8% of the first layer's HSE06 gap).", "notes": ["A cell of twice the area moves HSE06's energy of charge −1 by +0.17 eV, so the values aren't converged to better than that.", "At a level outside the gap of Si, one of the two charges would in time give its carrier to those bands. It stays at the defect here, since this thin cell's gap is wider or its own atoms hold it."], "conventions": "Edges, levels and orbitals count from each functional's own valence edge of Si, where that layer comes nearest to the defect. A formation energy has the Fermi level there, and exchanges atoms with O₂ molecules. Atoms keep their numbers in the clean stack. The near atoms' places count from the defect's centre, with z across the layers. Each is at its periodic image nearest that, so a bond may cross the cell's edge. An IAO charge is an atom's charge in our DFT code's intrinsic atomic orbitals. A distortion includes any shift of whole layers against each other, which so small a cell can exaggerate.", "band_edges_eV": {"HSE06": {"Si": {"valence": 0.0, "conduction": 1.13}, "amorphous HfO₂": {"valence": -2.18, "conduction": 3.37}}, "HISS": {"Si": {"valence": 0.0, "conduction": 1.41}, "amorphous HfO₂": {"valence": -2.5, "conduction": 3.86}}, "TASK": {"Si": {"valence": 0.0, "conduction": 1.0}, "amorphous HfO₂": {"valence": -1.91, "conduction": 3.41}}, "r²SCAN": {"Si": {"valence": 0.0, "conduction": 0.76}, "amorphous HfO₂": {"valence": -1.67, "conduction": 2.78}}, "G₀W₀ from HSE06, in the bulk crystal, on HSE06's scale, with no like correction to the defect's levels": {"known_error": "G₀W₀'s edges aren't shown to be better than the hybrids'. It has no vertex terms or vibrations, its gap of Si is 1.41 eV, or 26% over the 1.12 measured at room temperature, and a start from r²SCAN made seven crystals' gaps 6 to 15% narrower.", "Si": {"valence": -0.55, "conduction": 0.86}}}, "lowest held charges as the Fermi level rises through the gap of Si": {"HSE06": ["0"], "HISS": ["0"], "TASK": ["0"], "r²SCAN": ["0"]}, "charge_transition_levels": [{"charges": "0/−1", "eV": {"HSE06": 2.52, "HISS": 2.89, "TASK": 2.4, "r²SCAN": 2.07}, "against Si": {"over the conduction edge": ["HSE06", "HISS", "TASK", "r²SCAN"]}, "in_HSE06": {"both_charges_can_be_the_lowest": false, "mass_weighted_distortion_angstrom_root_u": 16.1, "note": "The two charges differ in their bonds, so the distortion and any relaxation energy include that rebonding, which may have a barrier.", "from the edges of Si, eV": {"over_valence": 2.52, "under_conduction": -1.4}, "from the edges of amorphous HfO₂, eV": {"over_valence": 4.7, "under_conduction": 0.85}, "eV in a cell of twice the area": 2.55}}, {"charges": "0/−2", "eV": {"HSE06": 1.49, "HISS": 1.79, "r²SCAN": 1.2}, "against Si": {"over the conduction edge": ["HSE06", "HISS", "TASK", "r²SCAN"]}, "in_HSE06": {"both_charges_can_be_the_lowest": true, "mass_weighted_distortion_angstrom_root_u": 15.8, "that without the shift of the whole Si against the rest": 12.4, "note": "The two charges differ in their bonds, so the distortion and any relaxation energy include that rebonding, which may have a barrier.", "from the edges of Si, eV": {"over_valence": 1.49, "under_conduction": -0.37}, "from the edges of amorphous HfO₂, eV": {"over_valence": 3.67, "under_conduction": 1.88}, "eV in a cell of twice the area": 1.47}}, {"charges": "−1/−2", "eV": {"HSE06": 0.46, "HISS": 0.68, "TASK": 0.31, "r²SCAN": 0.32}, "against Si": {"in the gap": ["HSE06", "HISS", "TASK", "r²SCAN"]}, "in_HSE06": {"both_charges_can_be_the_lowest": false, "mass_weighted_distortion_angstrom_root_u": 19.0, "that without the shift of the whole Si against the rest": 17.0, "note": "The two charges differ in their bonds, so the distortion and any relaxation energy include that rebonding, which may have a barrier.", "from the edges of Si, eV": {"over_valence": 0.46, "under_conduction": 0.66}, "from the edges of amorphous HfO₂, eV": {"over_valence": 2.64, "under_conduction": 2.91}, "eV in a cell of twice the area": 0.38}}], "U = E(q+1) + E(q−1) − 2E(q), in eV, by q": {"−1": {"HSE06": -2.06, "HISS": -2.21, "TASK": -2.09, "r²SCAN": -1.75}}, "charge_states": [{"charge": "0", "formation_energy_eV": {"HSE06": -4.0, "HISS": -4.33, "r²SCAN": -4.16}, "in_HSE06": {"net_spin_moment_mu_B": 0, "atoms": [{"atom": "O238", "bonds_angstrom": {"Si98": 1.607, "Si89": 1.65}, "bond_angles_degrees": [142.6], "iao_charge": -0.91}, {"atom": "Si89", "bonds_angstrom": {"O238": 1.65, "Si99": 2.334, "Si84": 2.349, "Si81": 2.351}, "bond_angles_degrees": [99.5, 100.2, 104.1, 112.5, 114.3, 126.0], "iao_charge": 0.5, "iao_charge_in_the_clean_stack": -0.16}, {"atom": "Si98", "bonds_angstrom": {"O238": 1.607, "O109": 1.628, "O105": 1.643, "Si90": 2.336}, "bond_angles_degrees": [100.2, 105.5, 106.3, 113.1, 114.6, 116.7], "iao_charge": 1.41, "iao_charge_in_the_clean_stack": 1.03}], "new_bonds_angstrom": {"Si89–O238": 1.65, "Si98–O238": 1.61}, "broken_bonds_angstrom": {"Si89–Si98": 3.09}, "largest_move_of_a_host_atom_angstrom": {"within 5 Å": 0.54, "beyond": 0.37}, "included_correction_for_periodic_images_eV": 0.0, "near_atoms_angstrom": {"O238": [0.0, 0.0, 0.0], "Si98": [1.41, -0.48, 0.6], "Si89": [-0.67, 0.97, -1.15], "O109": [1.06, -1.13, 2.06], "O105": [2.37, 0.77, 1.07], "Si99": [-1.48, 2.71, 0.18], "Si90": [2.31, -1.98, -0.95], "Si81": [-1.97, -0.49, -2.45], "O110": [-1.74, 2.15, 1.67], "Si84": [0.9, 2.17, -2.44], "Hf141": [-0.62, -1.9, 3.01], "O108": [-1.91, -2.84, 1.51], "O227": [-1.92, -0.44, 3.29], "Si103": [3.44, 1.97, 0.61], "Si82": [0.81, -3.25, -2.31], "Si94": [-3.38, -1.91, -1.21], "Si97": [-2.25, -3.5, 0.04]}}, "change of HSE06's formation energy in a cell of twice the area, eV": 0.14, "higher_forms_without_the_electronic_search": {"r²SCAN": [{"eV_higher": 0.29, "net_spin_moment_mu_B": 0, "new_bonds_angstrom": {"Si90–O238": 1.64, "Si98–O238": 1.61}, "broken_bonds_angstrom": {"Si90–Si98": 3.11}}, {"eV_higher": 0.69, "net_spin_moment_mu_B": 0, "new_bonds_angstrom": {"Si89–O238": 1.64, "Si99–O238": 1.63}, "broken_bonds_angstrom": {"Si89–Si99": 3.04}}]}}, {"charge": "−1", "formation_energy_eV": {"HSE06": -1.48, "HISS": -1.44, "r²SCAN": -2.09}, "in_HSE06": {"net_spin_moment_mu_B": 1, "atoms": [{"atom": "O238", "bonds_angstrom": {"Si98": 1.622, "Hf141": 2.128}, "bond_angles_degrees": [102.6], "iao_charge": -0.89}, {"atom": "Si89", "bonds_angstrom": {"Si84": 2.325, "Si99": 2.333, "Si81": 2.339}, "bond_angles_degrees": [98.7, 113.4, 121.8], "iao_charge": -0.03, "iao_charge_in_the_clean_stack": -0.16}, {"atom": "Si98", "bonds_angstrom": {"O238": 1.622, "O105": 1.659, "O109": 1.66, "Si90": 2.365}, "bond_angles_degrees": [93.6, 101.5, 106.0, 112.2, 115.9, 122.7], "iao_charge": 1.35, "iao_charge_in_the_clean_stack": 1.03}, {"atom": "O123", "bonds_angstrom": {"Si5": 1.633, "Hf169": 2.053}, "bond_angles_degrees": [141.4], "iao_charge": -0.86, "iao_charge_in_the_clean_stack": -0.88}, {"atom": "Hf211", "bonds_angstrom": {"O181": 1.979, "O184": 1.979, "O202": 2.045, "O175": 2.065, "O131": 2.103}, "iao_charge": 1.53, "iao_charge_in_the_clean_stack": 1.56}, {"atom": "Hf135", "bonds_angstrom": {"O193": 1.911, "O234": 2.083, "O194": 2.084, "O132": 2.172, "O229": 2.243, "O178": 2.375, "O191": 2.508}, "iao_charge": 1.56, "iao_charge_in_the_clean_stack": 1.6}, {"atom": "O237", "bonds_angstrom": {"Hf220": 2.036, "Hf223": 2.177, "Hf206": 2.218, "Hf205": 2.473}, "bond_angles_degrees": [96.2, 99.0, 101.2, 101.6, 108.2, 147.3], "iao_charge": -0.79, "iao_charge_in_the_clean_stack": -0.8}, {"atom": "Hf148", "bonds_angstrom": {"O150": 2.035, "O140": 2.05, "O188": 2.114, "O200": 2.146, "O229": 2.162, "O189": 2.343, "O226": 2.43}, "iao_charge": 1.56, "iao_charge_in_the_clean_stack": 1.54}], "new_bonds_angstrom": {"Si98–O238": 1.62, "O128–Hf217": 2.43, "Hf135–O191": 2.51, "Hf141–O238": 2.13, "Hf148–O226": 2.43, "Hf215–O225": 2.74, "Hf223–O237": 2.18}, "broken_bonds_angstrom": {"Si89–Si98": 3.04, "O123–Hf211": 3.08, "Hf135–O237": 3.24, "Hf148–O162": 2.97, "Hf166–O177": 3.19, "Hf171–O200": 2.94}, "largest_move_of_a_host_atom_angstrom": {"within 5 Å": 1.15, "beyond": 0.7}, "hirshfeld_spins": {"Si89": 0.43}, "hyperfine_couplings_MHz": [{"atom": "Si89", "isotope": "Si-29", "isotropic": -278.2, "principal_values": [-399.1, -218.5, -217.1]}, {"atom": "O238", "isotope": "O-17", "isotropic": -56.1, "principal_values": [-75.6, -46.7, -46.1]}, {"atom": "Si75", "isotope": "Si-29", "isotropic": -43.2, "principal_values": [-54.5, -38.3, -36.9]}, {"atom": "Si99", "isotope": "Si-29", "isotropic": 12.6, "principal_values": [8.0, 14.7, 15.3]}], "localised_orbitals": [{"eV": 0.22, "spin": "up", "filling": 1.0, "share_on_the_near_atoms": 0.49, "largest_shares": {"Si89": 0.28, "Si75": 0.05, "Si84": 0.05, "O238": 0.05}}], "included_correction_for_periodic_images_eV": -0.01, "near_atoms_angstrom": {"O238": [-0.35, -0.69, 0.98], "Si89": [-0.56, 0.92, -1.14], "Si98": [1.26, -0.57, 0.79], "O105": [2.08, 0.86, 0.99], "Si99": [-1.43, 2.61, 0.21], "O109": [1.59, -1.35, 2.22], "Si90": [2.2, -1.91, -0.91], "Si81": [-1.94, -0.49, -2.39], "O110": [-1.77, 2.14, 1.71], "Hf141": [-0.52, -1.79, 2.79], "Si84": [0.87, 2.21, -2.45], "O108": [-1.97, -2.87, 1.53], "Si103": [3.27, 1.98, 0.64], "O227": [-1.89, -0.46, 3.41], "Si82": [0.78, -3.24, -2.29], "Si94": [-3.41, -1.88, -1.18], "Si97": [-2.29, -3.49, 0.04], "O189": [0.51, -1.36, 4.6], "O226": [2.88, -2.39, 4.08], "O200": [2.71, -0.6, 5.93], "O150": [1.19, -4.15, 5.18], "Hf148": [1.75, -2.5, 6.23], "O140": [0.4, -1.23, 7.11], "O132": [3.78, -4.72, 4.2], "O191": [4.85, 3.85, 4.43], "O193": [2.55, 4.17, 5.9], "O229": [3.75, -3.28, 6.42], "O178": [-4.94, -4.38, 5.45], "O188": [1.55, -3.75, 7.92], "Hf135": [4.0, -5.5, 6.21], "Hf205": [-3.84, -4.5, 7.21], "Hf220": [5.09, -1.81, 7.68], "O234": [-5.06, 4.64, 6.86], "O194": [3.45, 5.29, 8.22], "Hf206": [3.09, -3.9, 9.27], "O237": [5.19, -3.63, 8.58], "O184": [1.4, -4.82, 10.21], "Hf223": [-4.66, -3.41, 10.47], "O131": [2.67, -2.89, 11.32], "O175": [-0.32, -3.12, 12.03], "Hf211": [1.36, -4.31, 12.12], "Hf169": [3.89, -2.13, 12.65], "O202": [-0.02, 5.1, 12.49], "O181": [2.85, -5.35, 12.91], "O123": [3.04, -2.96, 14.32], "Si5": [3.42, -3.8, 15.66]}}, "change of HSE06's formation energy in a cell of twice the area, eV": 0.17}, {"charge": "−2", "formation_energy_eV": {"HSE06": -1.01, "HISS": -0.76, "r²SCAN": -1.77}, "in_HSE06": {"net_spin_moment_mu_B": 0, "atoms": [{"atom": "O238", "bonds_angstrom": {"Si97": 1.659, "Si98": 1.978, "Hf141": 2.254}, "bond_angles_degrees": [98.7, 99.3, 161.9], "iao_charge": -0.89}, {"atom": "Si97", "bonds_angstrom": {"O108": 1.641, "O238": 1.659, "Si94": 2.315, "Si91": 2.362}, "bond_angles_degrees": [91.0, 104.9, 107.5, 112.4, 113.1, 126.2], "iao_charge": 1.02, "iao_charge_in_the_clean_stack": 0.97}, {"atom": "O106", "bonds_angstrom": {"Si104": 1.615, "Hf236": 2.022}, "bond_angles_degrees": [137.3], "iao_charge": -0.87, "iao_charge_in_the_clean_stack": -0.84}, {"atom": "O123", "bonds_angstrom": {"Si5": 1.628, "Hf169": 2.047}, "bond_angles_degrees": [140.4], "iao_charge": -0.87, "iao_charge_in_the_clean_stack": -0.88}, {"atom": "Hf211", "bonds_angstrom": {"O184": 1.973, "O181": 1.992, "O175": 2.045, "O131": 2.055, "O202": 2.079}, "iao_charge": 1.53, "iao_charge_in_the_clean_stack": 1.56}], "new_bonds_angstrom": {"Si97–O238": 1.66, "Si98–O238": 1.98, "Hf141–O238": 2.25}, "broken_bonds_angstrom": {"Si97–O106": 2.9, "O123–Hf211": 3.14}, "largest_move_of_a_host_atom_angstrom": {"within 5 Å": 1.0, "beyond": 0.45}, "included_correction_for_periodic_images_eV": 0.13, "near_atoms_angstrom": {"Si98": [1.09, -0.45, 0.45], "Si89": [-0.33, 0.85, -0.97], "O238": [-0.37, -1.78, 0.53], "O109": [0.98, -0.75, 2.1], "O105": [2.3, 0.76, 0.82], "Si99": [-1.33, 2.63, 0.19], "Si81": [-1.79, -0.43, -2.37], "Si90": [2.3, -1.94, -0.92], "O110": [-1.7, 2.17, 1.7], "Si97": [-1.57, -2.84, 0.08], "Si84": [0.99, 2.18, -2.38], "Hf141": [-0.65, -1.87, 2.77], "O227": [-1.97, -0.45, 3.25], "Si94": [-3.23, -1.84, -1.18], "O108": [-2.16, -2.86, 1.61], "Si103": [3.42, 1.91, 0.55], "Si82": [0.93, -3.28, -2.32], "Si91": [-0.54, -4.64, -1.04], "Hf236": [-3.41, -4.06, 2.7], "O106": [-3.51, -4.85, 0.84], "Si104": [-4.49, 5.04, 0.03], "O184": [1.34, -4.76, 10.21], "O131": [2.73, -2.97, 11.44], "O175": [-0.31, -3.12, 12.04], "Hf211": [1.34, -4.32, 12.13], "O202": [-0.08, 5.08, 12.44], "Hf169": [3.9, -2.14, 12.77], "O181": [2.74, -5.48, 12.95], "O123": [3.05, -3.0, 14.42], "Si5": [3.47, -3.85, 15.75]}}, "change of HSE06's formation energy in a cell of twice the area, eV": 0.09, "higher_forms_without_the_electronic_search": {"HSE06": [{"eV_higher": 0.2, "net_spin_moment_mu_B": 0, "new_bonds_angstrom": {"Si97–O238": 1.67, "Si98–O238": 1.68, "Hf141–O238": 2.53}, "broken_bonds_angstrom": {"Si97–O106": 2.61, "Si98–O105": 2.61, "O123–Hf211": 3.13}}], "r²SCAN": [{"eV_higher": 0.18, "net_spin_moment_mu_B": 0, "new_bonds_angstrom": {"Si97–O238": 1.67, "Si98–O238": 1.68, "Hf141–O238": 2.5}, "broken_bonds_angstrom": {"Si97–O106": 2.62, "Si98–O105": 2.58, "O123–Hf211": 3.03}}, {"eV_higher": 0.28, "net_spin_moment_mu_B": 0, "new_bonds_angstrom": {"Si98–O238": 1.67, "O128–Hf217": 2.41, "Hf135–O191": 2.45, "Hf141–O238": 2.03, "Hf148–O226": 2.48, "Hf215–O225": 2.68, "Hf223–O237": 2.17}, "broken_bonds_angstrom": {"O123–Hf211": 3.12, "Hf135–O237": 3.26, "Hf148–O162": 3.0, "Hf166–O177": 3.13, "Hf171–O200": 2.93}}]}}], "to_add_to_HSE06's_formation_energies_eV": {"with O from amorphous HfO₂ that is in equilibrium with the element Hf": 5.2}, "charges_tried_and_not_held": {"HSE06": {"+1": "a hole lay in the stack's own filled states, wholly or in part"}, "r²SCAN": {"+1": "a hole lay in the stack's own filled states, wholly or in part"}}, "agreement_of_the_functionals": {"formation_energies_of_one_sign": "3 of 3"}, "run_times": ["r²SCAN relaxation in our DFT code (237 atoms): 120 s on 16 vCPUs (AMD EPYC).", "search of the defect's forms with the learned potential PET-MAD, 2 runs (238 atoms): 455 to 462 s each on 16 vCPUs (AMD EPYC).", "r²SCAN single point with a search for lower states in our DFT code (237 atoms): 243 s on 16 vCPUs (AMD EPYC).", "r²SCAN rough single points on the proposed forms in our DFT code, 4 runs (238 atoms): 51 to 188 s each on 16 vCPUs (AMD EPYC 9755, Intel Xeon 6975P-C).", "r²SCAN relaxation in our DFT code, 17 runs (237 to 238 atoms): 14 to 25 s each on one H100.", "relaxations with a learned potential, and not DFT, 5 runs (238 atoms): 9 to 11 s each on one shared H100.", "r²SCAN single point with a search for lower states in our DFT code, 3 runs (238 atoms): 16 s each on one H100.", "HSE06 relaxation in our DFT code (237 atoms): 712 s on 16 vCPUs (AMD EPYC).", "HSE06 single point with a search for lower states in our DFT code (237 atoms): 1,194 s on 32 vCPUs (AMD EPYC).", "HSE06 relaxation in our DFT code, 7 runs (238 to 475 atoms): 21 to 64 s each on one H100.", "HSE06 single point with a search for lower states in our DFT code, 5 runs (238 atoms): 57 to 72 s each on one H100.", "HISS single point with a search for lower states in our DFT code, 3 runs (238 atoms): 69 to 88 s each on one H100.", "HISS single point with a search for lower states in our DFT code (237 atoms): 1,365 s on 32 vCPUs (AMD EPYC).", "TASK single point with a search for lower states in our DFT code, 3 runs (238 atoms): 16 to 22 s each on one H100.", "TASK single point with a search for lower states in our DFT code (237 atoms): 240 s on 16 vCPUs (AMD EPYC).", "HSE06 relaxation in our DFT code (474 atoms): 61 s on one H200.", "HSE06 relaxation in our DFT code (475 atoms): 2,882 s on 60 vCPUs (AMD EPYC)."]}